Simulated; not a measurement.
{"step": "Ta(NH3)F5* → Ta(NH2)F5* + H*", "face": "ε-TaN(10-11)", "about": "Part of a network of reactions for the thermal atomic layer deposition of TaN on itself. The slab was cut from the crystal at rev-vdW-DF2's lattice (a = 5.210, c = 2.913 Å), and is 9.2 Å thick, with its lowest 58% of atoms held and N outermost. In rev-vdW-DF2 it had the lowest surface energy of 12 endings with the film's own formula, of 4 low-index faces that aren't polar, each in its smallest cell. In rev-vdW-DF2's tests of this slab with Cl, CO and an adatom, a finer k-mesh than the energies' moved an energy of adsorption by up to 0.02 eV (0.7%), a wider cell (where the site was the same) by 0.006 eV (0.3%), and more held layers by 0.03 eV (1.1%), where the percentages are of those energies' mean size. Vibrations are taken on a rigid slab, so by the reduced mass the stretch of a bond to one of its N, other than H's, can be a quarter or more too low. The film is taken to be this form of the crystal, though it may grow in another, or be amorphous.", "method": "Plane-wave PAW DFT in our DFT code. rev-vdW-DF2 made the structures and vibrations, from starts that learned potentials proposed, and r²SCAN+rVV10, optB88-vdW and RPBE are single points on those structures. optB88-vdW is close kin to rev-vdW-DF2, so their agreement shows little, and RPBE has no dispersion, so it binds large fragments too weakly. A star marks what is adsorbed. Each fragment is alone in its cell on a clean face, where a film that grows is crowded and rough. Energies are electronic, with no zero-point energy unless they say so. The slab is Ta48N48, with its lowest 56 atoms held, in a cell of 1.12 nm² by 25 Å, with a dipole correction. Its k-mesh is 2×2 shifted for structures and 3×3 shifted for energies, which are extrapolated from a Gaussian smearing of 0.2 eV. Each energy had a search for lower electronic states. rev-vdW-DF2's also tested for a magnet, and the other methods have spin only where it found one. Wavenumbers are with the slab held still, so by the reduced mass the stretch of a bond to one of its atoms is too low, by up to about half where that atom is much the lighter. Reactants and products are each at their lowest found, and apart, from runs that aren't among those timed here. Atoms count as bonded within 1.22 times the sum of their covalent radii plus 0.1 Å, and hollows of different stacking aren't told apart.", "search": "The learned potential PET-MAD began 18 scans and 40 guesses with the bonds half made, and refined the lowest, which it also tried at 24 other places. Another learned potential climbed from 32 copies of the lowest tops. A second search began from a low pose of Ta(NH3)F5* that DFT had relaxed, and DFT also tried pulling that apart. DFT tried 3 of the lowest paths, and a lower one may exist. Moves between sites and conformers are taken to be faster than the step. One calculator jumped between all these structures, which is the likely cause of any warning on its trajectory's energy.", "known_errors": ["Against 15 barriers of small molecules on Ru, Rh, Ir and NiAl, derived from measurements (three are those of functionals that match molecular beams, one of them RPBE), the mean absolute error was 0.41 eV (46% of the mean size) in rev-vdW-DF2, 0.50 (55%) in r²SCAN+rVV10, 0.35 (39%) in optB88-vdW and 0.16 (18%) in RPBE. On average rev-vdW-DF2 put the 7 from the gas 0.56 eV (77%) too low, the 5 splittings on the surface 0.29 eV (31%) too low and the 3 recombinations 0.28 eV (22%) too high. In rev-vdW-DF2, 29 differences between them of over 0.2 eV (0.87 on average) were 58% off, and 86% had the right sign. So rev-vdW-DF2 missed our pass mark (0.2 eV and 25%, with differences under 50% off and 85% right in sign). RPBE met it. Trends between faces are barely tested. No measured case had a halogen, a precursor or a large ligand, or was on Mo or a silicide.", "In all 26 whole reactions that were checked against tabulated enthalpies (of metal halides, carbonyls and RuO₄), all four methods put the way from the gaseous precursor to the film too far uphill, by a mean 1.6 to 1.9 eV a molecule (47% to 57% of the mean size). Their spread doesn't show this error, and how it's shared among the steps is unknown.", "A random 162 steps were searched again on PET-MAD alone, about three times as hard and from another seed. In rev-vdW-DF2 its top was over 0.1 eV lower (about 14% of a typical barrier) in 24, and that much higher in 11. Only 10 of the lower ones were converged saddles that lead to the products, and those were at most 0.5 eV lower.", "As a test of the program alone, VASP made r²SCAN+rVV10 single points on the same structures for 1099 steps of smaller fragments without spin. Its barriers differed from our DFT code's by a mean 0.004 eV (0.6% of their mean size), and by at most 0.03."], "outcome": "The top is a saddle that was converged on DFT's forces, with a negative curvature along its mode. DFT relaxations from its two sides gave the structures before and after it. Those could stop at 0.05 eV/Å, so either may be a shelf and no true minimum.", "top_above_the_reactants_eV": {"rev-vdW-DF2": 1.69, "r²SCAN+rVV10": 1.76, "optB88-vdW": 1.69, "RPBE": 1.89, "range": "0.20 eV, 11% of their mean size (0.07 eV without RPBE)"}, "reaction_energy_eV": {"rev-vdW-DF2": -0.52, "r²SCAN+rVV10": -0.67, "optB88-vdW": -0.51, "RPBE": 0.02, "range": "0.69 eV, 160% of their mean size (0.16 eV without RPBE)", "signs": "too near zero to tell"}, "rates": {"about": "By transition-state theory, at kT/h over the highest in free energy of the top and the two sides, with no tunnelling, diffusion or count of equivalent paths. Where two fragments meet, a constant is per site, and is to be multiplied by both coverages. The adsorbate's atoms vibrate harmonically on a rigid slab, with imaginary modes and those under 50 cm⁻¹ raised to that, which understates the entropy of what is loosely bound.", "°C": [200, 300, 400], "forward": {"rev-vdW-DF2_zero_point_change_to_the_top_eV": -0.24, "rev-vdW-DF2_prefactor_over_the_top_at_300_°C_per_s": "5.9e+12", "log10_rate_constant_per_s": {"rev-vdW-DF2": [-2.7, 0.0, 2.0], "r²SCAN+rVV10": [-3.5, -0.6, 1.5], "optB88-vdW": [-2.7, 0.0, 2.0], "RPBE": [-5.0, -1.8, 0.4], "range": [2.3, 1.8, 1.6], "range_without_RPBE": [0.8, 0.6, 0.5]}}, "backward": {"rev-vdW-DF2_zero_point_change_to_the_top_eV": -0.12, "rev-vdW-DF2_prefactor_over_the_top_at_300_°C_per_s": "5.6e+13", "log10_rate_constant_per_s": {"rev-vdW-DF2": [-8.6, -4.6, -1.8], "r²SCAN+rVV10": [-10.9, -6.5, -3.4], "optB88-vdW": [-8.5, -4.5, -1.7], "RPBE": [-5.0, -1.6, 0.7], "range": [5.9, 4.9, 4.1], "range_without_RPBE": [2.4, 2.0, 1.7]}}}, "in_rev-vdW-DF2": {"apart": {"Ta(NH3)F5*": "Ta to 1 N and 4 Ta; F to 1 Ta (×3)", "Ta(NH2)F5*": "Ta to 2 N and 4 Ta; F to 1 Ta; F to 2 Ta (×2); N to 1 Ta", "H*": "H to 2 Ta"}, "along_the_path": {"before": {"eV_against_the_top_on_the_structures_mesh": -0.85, "parting_N7–H10_Å": 1.03, "bonded": "Ta to 1 N and 2 Ta; F to 1 Ta (×2); F to 2 Ta"}, "top": {"eV_against_the_top_on_the_structures_mesh": 0.0, "parting_N7–H10_Å": 1.48, "bonded": "Ta to 1 N and 2 Ta; F to 1 Ta (×2); F to 2 Ta"}, "after": {"eV_against_the_top_on_the_structures_mesh": -1.37, "parting_N7–H10_Å": 3.39, "bonded": "Ta to 1 N and 2 Ta; F to 1 Ta (×2); F to 2 Ta; H to 2 Ta"}}, "at_the_top": {"bonds_to_the_slab_Å": {"Ta1–N(s)": [2.08], "Ta1–Ta(s)": [3.14, 3.29], "F2–Ta(s)": [2.06], "F3–Ta(s)": [2.22, 2.24], "F6–Ta(s)": [2.21]}, "own_bonds_Å": {"Ta1–F2": 2.15, "Ta1–F3": 2.22, "Ta1–F4": 1.87, "Ta1–F5": 1.91, "Ta1–F6": 2.22, "Ta1–N7": 2.11}, "bader_charge_e": -1.09, "bader_charges_e": {"Ta1": 2.84, "F2": -0.71, "F3": -0.77, "F4": -0.62, "F5": -0.65, "F6": -0.76, "N7": -1.07}, "work_function_eV": {"clean": 4.28, "with_it": 4.65}, "d_band_centre_of_the_bonded_atoms_when_clean_eV": 0.9, "largest_move_of_a_slab_atom_Å": 0.12, "wavenumbers_cm-1": "1311i 61 79 84 106 129 138 188 205 209 238 270 290 299 310 329 347 391 406 444 500 601 643 737 776 928 1113 1497 3361 3457", "structure_Å": "Ta1 0.00 0.00 1.85; F2 -1.26 -1.70 1.49; F3 0.09 1.83 0.61; F4 0.49 -1.25 3.15; F5 -0.48 1.36 3.10; F6 -1.99 0.68 1.12; N7 2.02 0.55 2.07; H8 2.21 1.56 2.08; H9 2.47 0.15 2.90; H10 2.87 0.02 0.99; Ta(s) 0.44 0.79 -1.32; Ta(s) -0.88 -1.86 -0.52; N(s) 0.80 -0.79 0.11; Ta(s) -0.87 3.50 -0.54; Ta(s) -3.11 0.75 -0.78"}}, "doubts": ["Some of these results are doubtful; see the notes after them."], "notes_on_the_results": {"doubts": ["Ta(NH2)F5* is 0.27 eV higher in rev-vdW-DF2 in the lowest pose found with no bond past the usual limit."]}, "run_times": ["a search for a fragment's poses with the learned potential PET-MAD (106 atoms): 953 s on 16 vCPUs (Intel Xeon).", "a search for a step's saddles with the learned potential PET-MAD, 2 runs (106 atoms): 1,436 to 3,371 s each on 16 vCPUs (AMD EPYC, Intel Xeon).", "rev-vdW-DF2 search for a saddle and its ends in our DFT code, with the learned potential PET-MAD choosing the steps, 4 runs (106 atoms): 1,375 to 19,982 s each on 16 vCPUs (AMD EPYC, Intel Xeon).", "rev-vdW-DF2 relaxation of a slab in our DFT code (96 atoms): 72 s on 16 vCPUs (AMD EPYC).", "rev-vdW-DF2 single point on a slab in our DFT code, with a search for lower electronic states, 3 runs (96 to 106 atoms): 51 to 1,028 s each on 16 vCPUs (AMD EPYC, Intel Xeon).", "r²SCAN+rVV10 single point on a slab in our DFT code, with a search for lower electronic states, 2 runs (96 to 106 atoms): 514 to 795 s each on 16 vCPUs (Intel Xeon).", "optB88-vdW single point on a slab in our DFT code, with a search for lower electronic states, 2 runs (96 to 106 atoms): 78 to 192 s each on 16 vCPUs (AMD EPYC, Intel Xeon).", "RPBE single point on a slab in our DFT code, with a search for lower electronic states, 2 runs (96 to 106 atoms): 84 to 153 s each on 16 vCPUs (AMD EPYC, Intel Xeon).", "searches for saddles and their ends with a learned potential, and not DFT (106 atoms): 35 s on one shared H100.", "rev-vdW-DF2 force constants of an adsorbate by finite differences in our DFT code, 2 runs (106 atoms): 1,330 to 1,516 s each on 16 vCPUs (Intel Xeon)."]}